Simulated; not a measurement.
{"formula": "SnS2", "space_group": "P-3m1", "property": "how the gap and the moments change with volume and pressure", "method": {"name": "a calculation under pressure, starting from the crystal as relaxed in revPBE", "program": "our DFT code", "run_in": "revPBE", "as_run": ["Our DFT code calculated the response to pressure, in revPBE."], "in_general": "The crystal is held at 2% less and more volume, or 1% if its gap is narrow, with its shape and atoms relaxed, in the ground state's own method and magnetic order. The gap is that method's own, and not a hybrid's. No slope counts where the two sides differ widely, as when another band edge or spin state takes over. Our DFT code or VASP gives each cell's forces, stress, moments and levels. Our DFT code relaxes the atoms, and our own scripts do so for VASP, whose stress they correct for its cutoff. They also choose the cells and take differences."}, "caution": "Some of these results are doubtful; see the notes after them.", "values": {"gap's_slope_with_the_logarithm_of_the_volume_in_eV": null, "gap's_slope_with_pressure_in_meV_per_GPa": null, "least_direct_gap's_slope_with_the_logarithm_of_the_volume_in_eV": null, "growth_of_the_moments_for_1%_more_volume_in_%": null, "bulk_modulus_under_hydrostatic_pressure_in_GPa": null}, "structure": {"cell": {"a": 3.729, "c": 8.588}, "sites": [["Sn", "1a", 0, 0, 0], ["S", "2d", "1/3", "2/3", 0.1723]], "relaxed_in": "revPBE", "starting_structure": "a measured one from the Crystallography Open Database"}, "notes_on_the_results": {"notes": ["Our DFT code calculated the response to pressure, in revPBE.", "Under pressure: the cell has a strain that costs next to nothing, so no slope is given."], "on_the_method": {"caveats": ["Its layers, chains or molecules are all but unbound in this functional, so its volume probably depends on where the relaxation stopped."]}}, "run_times": {"this_calculation": ["Our DFT code, revPBE relaxation in a fixed cell, 3 runs (3 atoms, 450 k-points): from 8 s (1 step) to 25 s (4 steps) on 4 vCPUs (Intel Xeon), summing to 53 s."]}}